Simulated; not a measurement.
{"formula": "AgCu2MnS4", "space_group": "I-42m", "property": "Bader charges", "method": {"name": "r²SCAN, with Bader's analysis of the density", "program": "our DFT code", "known_error": "In our tests on over 100 crystals, our DFT code's and VASP's mean charges of an element differed by 0.01 e in the median, and by about 0.3 e at most, in perchlorates, where our DFT code's match a calculation with all the electrons."}, "notes": ["A Bader charge is not an oxidation state: in a salt it's usually smaller, and in an alloy it also counts how the atoms share the space.", "Our own script averages the atoms' charges, and gives any maximum of the density on a bond between two like atoms of a non-metal or metalloid to those atoms.", "Electrons between the atoms, as in an electride, count as an atom's unless the density has a maximum there.", "The remaining notes are on the crystal's structure and ground state.", "Without a U, r²SCAN can turn an insulating sulfide or selenide with moments into a metal, as r²SCAN did GaV₄S₈ in our tests, though most such metals had no gap in HSE06 either.", "r²SCAN can give a metal moments that are too large, or that the real one lacks, and can choose the wrong order."], "structure": {"cell": {"a": 5.406, "c": 10.382}, "sites": [["Ag", "2a", 0, 0, 0], ["Cu", "4d", 0, 0.5, 0.25], ["Mn", "2b", 0, 0, 0.5], ["S", "8i", 0.2276, 0.2276, 0.3658]], "relaxed_in": "r²SCAN", "starting_structure": "a calculated one from the Alexandria database"}, "values": {"mean_charges_e": {"Ag": 0.49, "Cu": 0.65, "Mn": 1.22, "S": -0.75}, "mean_basin_volumes_Å3": {"Ag": 20.2, "Cu": 13.0, "Mn": 11.7, "S": 23.4}}, "ground_state": {"method": "r²SCAN", "program": "our DFT code", "energy_above_hull_meV_per_atom": 66, "magnetic_order": "ferrimagnetic"}, "run_times": {"this_property": ["Our DFT code, r²SCAN single point with Bader charges (8 atoms, 600 k-points, spin-polarised): 1.8 min on 4 vCPUs (AMD EPYC)."]}}